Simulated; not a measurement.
{"formula": "RbGe3As3", "space_group": "Pnma", "property": "spin–orbit splittings at the band edges", "method": {"name": "r²SCAN with spin–orbit coupling", "program": "dft", "known_error": "In our tests on 11 semiconductors with no atom heavier than tellurium, r²SCAN's split-off energies were typically 5% under the measured ones (in Carrier and Wei, arXiv:cond-mat/0403409), while its gaps are usually too narrow, and its spin splittings have had only one test against measurement (Sakano et al., arXiv:1205.3005)."}, "notes": ["The bands, and so the gap, were made self-consistent with spin–orbit coupling, with no atom moved.", "The crystal has an inversion, which with time reversal keeps every level twofold, so no band's spins are split.", "Coordinates of k are in the reciprocal axes of the conventional cell."], "caution": "The crystal's structure or ground state is in some doubt; see the notes after the results.", "structure": {"cell": {"a": 9.999, "b": 3.823, "c": 19.118}, "sites": [["Rb", "4c", 0.2265, 0.25, 0.0424], ["Ge", "4c", 0.0181, 0.25, 0.6336], ["Ge", "4c", 0.311, 0.25, 0.342], ["Ge", "4c", 0.4117, 0.25, 0.7446], ["As", "4c", 0.0409, 0.25, 0.8663], ["As", "4c", 0.1156, 0.25, 0.4164], ["As", "4c", 0.2406, 0.25, 0.2209]], "relaxed_in": "r²SCAN+rVV10", "starting_structure": "a calculated one from the Materials Project"}, "values": {"r²SCAN_gap_without_the_coupling_eV": 0.98, "r²SCAN_gap_with_the_coupling_eV": 0.97, "valence_top_at": "near k = (0, 0.08, 0)", "conduction_bottom_at": "near k = (0.29, 0, 0)", "valence_spin_splitting_meV": 0, "valence_spin_splitting_coefficient_α_eV_Å": 0, "conduction_spin_splitting_meV": 0, "conduction_spin_splitting_coefficient_α_eV_Å": 0}, "ground_state": {"method": "r²SCAN+rVV10", "program": "dft", "energy_above_hull_meV_per_atom": 0, "magnetic_order": "none"}, "notes_on_the_results": {"notes": ["Without the coupling, neither edge is a threefold level that lies clear of the other bands, so no split-off energy is given.", "The remaining notes are on the crystal's structure and ground state.", "At its size, the gap in r²SCAN+rVV10 is typically 20 to 40% too narrow, by our tests, and can be under half the real one."]}, "run_times": {"this_property": ["r²SCAN single point (28 atoms, 12 k-points): 31 s on 4 vCPUs (Intel Xeon Platinum 8488C).", "r²SCAN single point (28 atoms, 72 k-points): 12 s on 16 vCPUs (AMD EPYC).", "r²SCAN single point with band energies (28 atoms, 12 k-points, bands at 46 k-points): 25 s on 16 vCPUs (AMD EPYC).", "r²SCAN single point with band energies, 2 runs (28 atoms, 12 k-points): 27 s (bands at 15 k-points) and 34 s (bands at 7 k-points) on 4 vCPUs (Intel Xeon 6975P-C).", "r²SCAN+SOC single point with band energies (28 atoms, 12 k-points, with a search for the band edges over many further k-points): 43 s on 16 vCPUs (AMD EPYC).", "Together these used 27 vCPU-minutes."]}}